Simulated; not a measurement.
{"formula": "K2NaInCl4", "space_group": "P2/m", "property": "electric field gradients and quadrupole couplings", "method": {"name": "r²SCAN+rVV10", "program": "dft", "known_error": "In our tests on 74 crystals, 83 quadrupole couplings of various elements lay typically 10% from the measured ones, and within 25% four times in five, though small ones can be far off."}, "notes": ["The gradients are for atoms at rest. Vzz is the tensor's principal value of largest size. A coupling is the size of eQVzz/h, for the isotope's tabulated quadrupole moment Q (Stone, IAEA, INDC(NDS)-0833, 2021). A site's number counts its element's sites in the structure's order.", "Spin–orbit coupling is left out, which can move the gradients at and beside In. In our tests it moved some heavy elements' by next to nothing, and Bi's in Bi₂Se₃ by over half.", "The remaining notes are on the crystal's structure and ground state.", "The gap of a halide in r²SCAN+rVV10 is typically 25 to 35% too narrow, by our tests."], "caution": "Some of these results are doubtful; see the notes after them.", "structure": {"cell": {"a": 7.388, "b": 4.309, "c": 7.63, "beta": 109.12}, "sites": [["K", "1a", 0, 0, 0], ["K", "1f", 0, 0.5, 0.5], ["Na", "1e", 0.5, 0.5, 0], ["In", "1g", 0.5, 0, 0.5], ["Cl", "2m", 0.2661, 0, 0.771], ["Cl", "2n", 0.257, 0.5, 0.231]], "relaxed_in": "r²SCAN+rVV10", "starting_structure": "a calculated one from the Alexandria database"}, "values": {"sites": {"K1": {"Vzz_1e21_V_per_m2": 0.59, "asymmetry": 0.9, "isotope": "39K", "quadrupole_coupling_size_MHz": 0.866, "highest_NQR_line_MHz": 0.488}, "K2": {"Vzz_1e21_V_per_m2": -0.67, "asymmetry": 0.0, "isotope": "39K", "quadrupole_coupling_size_MHz": 0.978, "highest_NQR_line_MHz": 0.489}, "Na": {"Vzz_1e21_V_per_m2": 0.18, "asymmetry": 0.45, "isotope": "23Na", "quadrupole_coupling_size_MHz": 0.452, "highest_NQR_line_MHz": 0.234}, "In": {"Vzz_1e21_V_per_m2": -1.4, "asymmetry": 0.38, "isotope": "115In", "quadrupole_coupling_size_MHz": 26.1, "highest_NQR_line_MHz": 4.3}, "Cl1": {"Vzz_1e21_V_per_m2": -0.61, "asymmetry": 0.06, "Vzz_axis": "at 76° to its shortest bond (to Na)", "isotope": "35Cl", "quadrupole_coupling_size_MHz": 1.21, "highest_NQR_line_MHz": 0.605}, "Cl2": {"Vzz_1e21_V_per_m2": 0.75, "asymmetry": 0.36, "Vzz_axis": "at 23° to its shortest bond (to Na)", "isotope": "35Cl", "quadrupole_coupling_size_MHz": 1.47, "highest_NQR_line_MHz": 0.752}}}, "ground_state": {"method": "r²SCAN+rVV10", "program": "dft", "energy_above_hull_meV_per_atom": 68, "magnetic_order": "none"}, "notes_on_the_results": {"notes": ["By Löwdin's projections, Cl1's p orbital along the axis of Vzz holds 1.89 electrons, and the two across it 1.92 each on average; Cl2's p orbital along the axis of Vzz holds 1.90 electrons, and the two across it 1.88 each on average. These counts move charge from anions to cations, so they compare only between sites with like neighbours, and to about 0.03 electron. In our tests an imbalance of under 0.2 electron followed the gradient poorly.", "Where the asymmetry is near 1, Vzz's sign and axis say little."]}, "run_times": {"this_property": ["r²SCAN+rVV10 single point with electric field gradients (8 atoms, 168 k-points): 22 s on 4 vCPUs (Intel Xeon).", "r²SCAN+rVV10 single point (8 atoms, 168 k-points): 30 s on 4 vCPUs (Intel Xeon).", "Together these used 3.5 vCPU-minutes."]}}